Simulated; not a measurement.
{"formula": "Sc2Zn5Ga", "space_group": "Cmcm", "property": "optical response and colour of a metal", "method": {"name": "r²SCAN", "program": "dft", "known_error": "In our tests on 21 metals, its reflectance near 633 nm missed the measured one by 4 percentage points in the median, but by 19 to 28 in copper, TiN and AuAl₂, and in an earlier test by 38 in VN."}, "notes": ["The spectrum is that of independent particles, without local fields or spin–orbit coupling. The free electrons' damping isn't calculated, but taken as 0.1 eV. The transitions between bands are smeared by 0.1 eV, and their lifetimes, which would smooth peaks and dips, are left out.", "A reflectance is a flat surface's at normal incidence, and the colour is that of its mirror reflection in daylight. They and ε are means over polarisations. The film is free-standing and has that mean ε, and the sunlight is AM1.5G. The sphere is far smaller than the wavelength, and a value for a range is a mean over photon energy. The dip is the lowest clear local minimum from 390 to 750 nm, and its place is only rough.", "The lowest plasmon is taken as the first energy at which ε₁ rises through zero with an ε₂ under 2, or under 5 if that zero is sharp. The strongest peak of energy loss can lie far higher. Over 8 eV ε₁ often grazes zero, so the plasmon can be many eV wide, and another zero could have counted. Its energy hasn't been tested against measurement."], "values": {"unscreened_plasma_energy_of_free_electrons_eV": 3.6, "least_unscreened_plasma_energy_over_polarisations_eV": 3.21, "polarisation_of_plasmon_and_onset": "along a", "lowest_plasmon_eV": 13.41, "interband_onset_eV": null, "reflectance_percent": {"450 nm": 43, "550 nm": 51, "633 nm": 60, "650 nm": 62}, "permittivity_at_633_nm": {"ε1": -6.8, "ε2": 15}, "dip_in_reflectance": {"wavelength_nm": 440, "reflectance_percent": 42}, "interband_ε2": {"0.5 eV": 97, "0.75 eV": 55, "1 eV": 36, "1.25 eV": 35, "1.5 eV": 26, "2 eV": 14, "3 eV": 13, "5 eV": 9.3}, "plasmonic_quality_−ε1/ε2_at_633_nm": 0.45, "colour_CIELAB": {"L*": 77, "a*": 4, "b*": 9, "C*": 10}, "sunlight_absorbed_by_an_opaque_piece_percent": 39, "daylight_through_a_10_nm_film_percent": 33, "width_of_hyperbolic_range_eV": 0.0, "absorption_of_a_small_sphere_in_water_um2_per_um3": {"400 to 700 nm": 19, "700 to 1350 nm": 4.9}, "mean_interband_ε2_from_800_to_2500_nm": 45}, "structure": {"cell": {"a": 4.068, "b": 15.21, "c": 8.685}, "sites": [["Sc", "4a", 0, 0, 0], ["Sc", "4c", 0, 0.1903, 0.25], ["Zn", "4c", 0, 0.3881, 0.25], ["Zn", "8f", 0, 0.194, 0.6046], ["Zn", "8f", 0, 0.357, 0.5265], ["Ga", "4c", 0, 0.5466, 0.25]], "relaxed_in": "r²SCAN", "starting_structure": "a calculated one from the Alexandria database"}, "ground_state": {"method": "r²SCAN", "program": "dft", "energy_above_hull_meV_per_atom": 52, "magnetic_order": "none"}, "notes_on_the_results": {"notes": ["The free electrons' plasma energy is 3.60 eV (4.1 along a, 3.2 along b and 3.4 along c). The plasmon is given for light polarised along a, where the crystal conducts best. That polarisation's ε₁ first rises through zero at 2.24 eV, but with an ε₂ of 11 that is too damped to count as a plasmon. The lowest zero that is sharp, or has little loss, is the plasmon at 13.41 eV.", "Up to 8 eV, the mean ε₂ of the transitions between bands has a local peak of 16 at 3.8 eV. For light polarised along a, the ε₂ of the transitions between bands is already over 1 at 0.3 eV, the lowest energy that is looked at, so no onset is given. A clear window, in which it stays under 1 just above the plasmon, is looked for only where the plasmon lies under 5 eV.", "At 633 nm, by axis, ε is −4.1 + 15i along a, −11 + 13i along b and −5.2 + 18i along c. Depending on the polarisation, it reflects 55% along a, 68% along b and 58% along c, a contrast of 13 points.", "The absorption of a small sphere of it in water has no strong, clear peak between 0.5 and 5 eV, but rises to 55 μm² per μm³ by 5 eV. The sphere's plasmon needs ε₁ near −3.5 and a small ε₂.", "From 2.25 eV to 2.77 eV, ε₁ is negative for one polarisation and positive for another, and that is the widest of several such stretches. But to count as hyperbolic it has to be larger in size than ε₂ in both, and no such range is 0.05 eV wide. Within that stretch it comes nearest at 2.53 eV, where ε is 1.5 + 12i along a, −1.3 + 10i along b and −0.89 + 13i along c."]}, "run_times": {"this_property": ["r²SCAN single point with independent-particle optics (16 atoms, 270 k-points, 198 bands, k·p interpolation between the k-points): 56 s on 16 vCPUs (AMD EPYC)."]}}